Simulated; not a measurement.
{"formula": "MgZn6Ga6", "space_group": "P6/mmm", "property": "orbital make-up of the electronic states", "method": {"name": "r²SCAN, with Löwdin's projections of the states", "program": "our DFT code", "known_error": "In our tests on 61 crystals, our DFT code and VASP agreed within 0.05 eV on a centre and 1 point on a share nine times in ten, but another choice of orbitals often changes a share by 10 to 60% of itself, and typically moves a centre by 0.1 eV, or by 0.3 for an early metal's d and 0.7 for a metal's p."}, "notes": ["Our DFT code projects the states on free atoms' orbitals, made orthogonal by Löwdin's method, and our own script averages over energy, so counts and shares are approximate.", "A shell's centre is the mean energy of the middle 80% of its filled states, over all its element's atoms, and its marks are the means around their 10% and 90% points. Its count includes its share of the bonds, so a formally empty shell has one too.", "In our tests against measurement (in arXiv:1505.05245 and arXiv:2007.11150), r²SCAN put the d states of Zn and Cd 1.6 to 3.2 eV too high.", "Energies are from the Fermi level, and states are counted down to −17 eV. A shell may have gaps between its marks, so its centre is a mean and needn't be a level. Weight in a distant band can pull a mark far out, and the centre too.", "Densities of states are of both spins, and are converged to about 5%, except beside narrow peaks and in dips. Those at the Fermi level are averaged over about 0.1 eV, so beside a steep edge they take in its tail.", "The rest of the states lies in shells that aren't named, such as most elements' outer s, or in no orbital, as between the atoms. Most metals' empty p shells aren't projected on, so their neighbours' counts and shares take in part of that weight."], "values": {"filled_shells": {"Zn 3d": {"electrons_per_atom": 10.0, "centre_eV": -8.16, "lower_mark_eV": -8.7, "upper_mark_eV": -7.7}, "Ga 4s": {"electrons_per_atom": 1.5, "centre_eV": -6.02, "lower_mark_eV": -10.0, "upper_mark_eV": -1.3}, "Ga 4p": {"electrons_per_atom": 2.6, "centre_eV": -4.08, "lower_mark_eV": -8.9, "upper_mark_eV": -0.9}}, "states_at_the_fermi_level_per_eV_per_atom": 0.3, "mean_states_per_eV_per_atom_in_ranges_from_the_fermi_level": {"−1.5 to 0 eV": 0.28, "−0.3 to 0 eV": 0.26, "0 to 0.3 eV": 0.33, "0 to 1.5 eV": 0.34}, "shares_at_the_fermi_level_percent": {"Ga 4p": 47, "Ga 4s": 19, "Zn 3d": 2, "the rest": 32}, "states_at_the_fermi_level_per_eV_per_atom_of_its_element": {"Zn 3d": 0.013, "Ga 4s": 0.12, "Ga 4p": 0.3}}, "structure": {"cell": {"a": 5.157, "c": 9.354}, "sites": [["Mg", "1a", 0, 0, 0], ["Zn", "6i", 0.5, 0, 0.2464], ["Ga", "2c", "1/3", "2/3", 0], ["Ga", "2d", "1/3", "2/3", 0.5], ["Ga", "2e", 0, 0, 0.3589]], "relaxed_in": "r²SCAN", "starting_structure": "a calculated one from the Alexandria database"}, "ground_state": {"method": "r²SCAN", "program": "our DFT code", "energy_above_hull_meV_per_atom": 98, "magnetic_order": "none"}, "notes_on_the_results": {"notes": ["Within 1.5 eV of the Fermi level the density of states, per eV and atom and averaged over about 0.1 eV, is highest (0.38) at +0.80 eV. Within 1.5 eV of the Fermi level it is lowest (0.25) at −0.65 eV."]}, "run_times": {"this_property": ["Our DFT code, r²SCAN single point with density of states (13 atoms, 256 k-points, 1,575-point k-mesh for the density of states): 10 s on 16 vCPUs (AMD EPYC)."]}}